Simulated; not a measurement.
{"step": "WBr5* → WBr4* + Br*", "covered_by": "H*, 9 in the cell, or 7.2 a nm²", "face": "tetragonal WSi₂(112)", "about": "Part of a network of reactions for the thermal atomic layer deposition of WSi2 on itself. The slab was cut from the crystal at rev-vdW-DF2's lattice (a = 3.226, c = 7.858 Å), and is 8.4 Å thick, with its lowest 57% of atoms held and Si outermost. In rev-vdW-DF2 it had the lowest surface energy of 19 endings of 9 low-index faces that aren't polar, each in its smallest cell, at chemical potentials midway between those of the film's equilibria with its two neighbouring solids. In rev-vdW-DF2's tests of this slab with Cl, CO and an adatom, a finer k-mesh than the energies' moved an energy of adsorption by up to 0.005 eV (0.3%), a wider cell (where the site was the same) by 0.04 eV (2.4%), and more held layers by 0.09 eV (5.5%), where the percentages are of those energies' mean size. Its outer atoms shift off their symmetric places, in patterns that lie within 0.02 eV a cell of one another. The film is taken to be this form of the crystal, though it may grow in another, or be amorphous.", "method": "Plane-wave PAW DFT in our DFT code. rev-vdW-DF2 made the structures and vibrations, from starts that learned potentials proposed, and r²SCAN+rVV10, optB88-vdW and RPBE are single points on those structures. optB88-vdW is close kin to rev-vdW-DF2, so their agreement shows little. RPBE has no dispersion, so it binds large fragments too weakly, to the slab and to each other. A star marks what is adsorbed. Energies are electronic, with no zero-point energy unless they say so. PET-MAD ran with D3 dispersion. The slab is W24Si60, with its lowest 48 atoms held, in a cell of 1.24 nm² by 25 Å, with a dipole correction. Its k-mesh is 2×2 shifted for structures and 3×3 for energies, which are extrapolated from a Gaussian smearing of 0.2 eV. Each energy had a search for lower electronic states. rev-vdW-DF2's also tested for a magnet, and the other methods have spin only where it found one. In a bond or a structure the slab's atoms are marked (s) and the layer's (l), and z is from the slab's highest atom under the layer alone. Atoms count as bonded within 1.22 times the sum of their covalent radii plus 0.1 Å, and hollows of different stacking aren't told apart. Wavenumbers are with the slab held still, so by the reduced mass the stretch of a bond to one of its atoms is too low, by up to about half where that atom is much the lighter. The layer is held still too, so the stretch of a heavy atom's bond to one of its light atoms can be several times too low. The layer's copies are spectators, and whatever the equation names is added to them. Every structure has that same count, which stay whole on the slab but are arranged anew, and its energy is taken against the layer alone, as its own search arranged it, which needn't be the lowest way. What is added can squeeze the spectators into the rest of a small cell, which can cost more than on a wide face at this coverage. Only a metal atom that is added, bare or in a complex, may bond to spectators, and not if one of its ligands is their like. Any other bond to one counts as another species, and so as another step. Whether such a layer would form, or last at a process's temperature, isn't tested here. Each reactant and product is at its lowest found, in a cell of its own with the whole layer. But WBr5* was sought by landing the free molecule, so a lower form may lie behind a barrier. A path may pass through such a form, and the values still count from the given one.", "the_layer_alone_in_rev-vdW-DF2": {"copies_by_their_bonds": {"H to 1 Si": 6, "H to 1 W": 3}}, "search": "The learned potential PET-MAD began 18 scans and 40 guesses with the bonds half made, tried tops in 96 further arrangements of the spectators, and refined the lowest. DFT tried 1 of its lowest paths, and a lower one may exist. Moves between sites, of the spectators too, are taken to be faster than the step.", "known_errors": ["Against 15 barriers of small molecules on Ru, Rh, Ir and NiAl, derived from measurements (three are those of functionals that match molecular beams, one of them RPBE), the mean absolute error was 0.41 eV (46% of the mean size) in rev-vdW-DF2, 0.50 (55%) in r²SCAN+rVV10, 0.35 (39%) in optB88-vdW and 0.16 (18%) in RPBE. On average rev-vdW-DF2 put the 7 from the gas 0.56 eV (77%) too low, the 5 splittings on the surface 0.29 eV (31%) too low and the 3 recombinations 0.28 eV (22%) too high. In rev-vdW-DF2, 29 differences between them of over 0.2 eV (0.87 on average) were 58% off, and 86% had the right sign. So rev-vdW-DF2 missed our pass mark (0.2 eV and 25%, with differences under 50% off and 85% right in sign). RPBE met it. Trends between faces are barely tested. No measured case had a halogen, a precursor or a large ligand, or was on Mo or a silicide.", "In all 26 whole reactions that were checked against tabulated enthalpies (of metal halides, carbonyls and RuO₄), all four methods put the way from the gaseous precursor to the film too far uphill, by a mean 1.6 to 1.9 eV a molecule (47% to 57% of the mean size). Their spread doesn't show this error, and how it's shared among the steps is unknown.", "That check is of clean faces. Among spectators only two values were checked, water's binding among O on Ru and CO's barrier to burning among O on Rh (with 0.44 of a layer, against the measured 0.5), and the mean absolute error was 0.18 eV (20% of the mean size) in rev-vdW-DF2, 0.33 (37%) in r²SCAN+rVV10, 0.18 (21%) in optB88-vdW and 0.27 (30%) in RPBE. These are too few for a pass.", "A lower arrangement may exist. A fragment that is no step's reactant has seldom had such a start.", "Of 161 random states and tops on covered faces, a search twice as long from another seed found one lower by over 0.1 eV for 29 (18%), by 1.12 eV at most, and only a higher one for 25. It found one for 1 of the 2 that had none.", "In 14 random cases with no spin in the narrower cells, VASP's r²SCAN+rVV10 gave the saddles' heights over their two ends within 0.008 eV of this program's on average (1.0% of their mean size), and 0.04 eV at worst."], "outcome": "The top is a saddle that was converged on DFT's forces, with a negative curvature along its mode. DFT relaxations from its two sides gave the structures before and after it. Those could stop at 0.05 eV/Å, so either may be a shelf and no true minimum.", "top_above_the_reactants_eV": {"covered": {"rev-vdW-DF2": -0.02, "r²SCAN+rVV10": -0.31, "optB88-vdW": 0.05, "RPBE": -0.07, "range": "0.36 eV, 320% of their mean size (0.36 eV without RPBE)"}, "clean": {"rev-vdW-DF2": 0.11, "r²SCAN+rVV10": 0.09, "optB88-vdW": 0.09, "RPBE": -0.02}}, "top_above_the_free_molecule_eV": {"covered": {"rev-vdW-DF2": -1.89, "r²SCAN+rVV10": -2.17, "optB88-vdW": -1.75, "RPBE": 0.12, "range": "2.29 eV, 154% of their mean size (0.42 eV without RPBE)", "signs": "differ, but only by RPBE's"}, "clean": {"rev-vdW-DF2": -3.3, "r²SCAN+rVV10": -3.66, "optB88-vdW": -3.29, "RPBE": -1.77}}, "rise_of_the_top_from_the_clean_face_eV": {"rev-vdW-DF2": 1.42, "r²SCAN+rVV10": 1.5, "optB88-vdW": 1.54, "RPBE": 1.89, "range": "0.47 eV, 30% of their mean size (0.12 eV without RPBE)", "signs": "agree"}, "rates": {"about": "By transition-state theory, at kT/h over the highest in free energy of the top and the two sides, with no tunnelling, diffusion or count of equivalent paths. Where two fragments meet, a constant is per site, and is to be multiplied by both coverages. The adsorbate's atoms vibrate harmonically on a rigid slab, with imaginary modes and those under 50 cm⁻¹ raised to that, which understates the entropy of what is loosely bound. They leave out the layer's own vibrations and the entropy of its arrangements. The products apart have no energy here, so no rise to them is counted.", "°C": [200, 300, 400], "forward": {"rev-vdW-DF2_zero_point_change_to_the_top_eV": -0.01, "rev-vdW-DF2_prefactor_over_the_top_at_300_°C_per_s": "2.0e+12", "log10_rate_constant_per_s": {"rev-vdW-DF2": [12.6, 12.6, 12.5], "r²SCAN+rVV10": [13.0, 13.1, 13.1], "optB88-vdW": [11.8, 11.9, 12.0], "RPBE": [13.0, 13.0, 12.9], "range": [1.2, 1.2, 1.1], "range_without_RPBE": [1.2, 1.2, 1.1]}}, "from_the_gas": {"about": "Of an ideal gas that is trapped at every collision, and then either leaves or takes this step, on 15 sites a nm². It assumes a free way to where the path begins, which may be a ready hole in the layer, so the real chance may be orders of magnitude lower.", "collisions_per_site_and_s_at_10_Pa": [3300.0, 3000.0, 2800.0], "log10_chance_per_collision_if_the_way_in_is_free": {"rev-vdW-DF2": [0.0, 0.0, 0.0], "r²SCAN+rVV10": [0.0, 0.0, 0.0], "optB88-vdW": [0.0, 0.0, 0.0], "RPBE": [-8.1, -7.6, -7.3], "range": [8.1, 7.6, 7.3], "range_without_RPBE": [0.0, 0.0, 0.0]}}}, "in_rev-vdW-DF2": {"apart": {"WBr5*": "W to 2 Si; Br to 1 Si"}, "along_the_path": {"before": {"eV_against_the_top_on_the_structures_mesh": -0.04, "parting_W1–Br6_Å": 2.82, "bonded": "W to 2 Si and 1 W; Br to 1 Si (×4)"}, "top": {"eV_against_the_top_on_the_structures_mesh": 0.0, "parting_W1–Br6_Å": 3.34, "bonded": "W to 2 Si and 1 W; Br to 1 Si (×4)"}, "after": {"eV_against_the_top_on_the_structures_mesh": -0.74, "parting_W1–Br6_Å": 5.19, "bonded": "W to 2 Si and 1 W; Br to 1 Si (×2)"}}, "at_the_top": {"bonds_to_the_slab_Å": {"W1–Si(s)": [2.48, 2.49], "W1–W(s)": [3.22], "Br2–Si(s)": [2.58], "Br3–Si(s)": [2.75], "Br4–Si(s)": [2.32], "Br6–Si(s)": [2.32]}, "own_bonds_Å": {"W1–Br2": 2.59, "W1–Br3": 2.57, "W1–Br4": 2.81, "W1–Br5": 2.55}, "bader_charge_e": -1.41, "bader_charges_e": {"W1": 1.01, "Br2": -0.41, "Br3": -0.43, "Br4": -0.55, "Br5": -0.46, "Br6": -0.57}, "work_function_eV": {"the_layer_alone": 4.82, "with_it": 5.32}, "moment_of_the_cell_μB": 0.96, "wavenumbers_cm-1": "33i 45 48 54 60 70 80 85 97 103 112 120 136 183 185 191 202 215", "to_the_nearest_spectators_Å": ["Br6–H(l) 2.67", "Br3–H(l) 2.83", "Br2–H(l) 3.02"], "structure_Å": "W1 0.00 0.00 1.58; Br2 2.44 -0.47 2.33; Br3 0.11 2.52 2.09; Br4 -0.69 -2.66 2.15; Br5 -0.42 -0.08 4.09; Br6 -3.29 -0.09 2.13; W(s) 0.24 -1.30 -1.35; Si(s) -0.74 1.05 -0.55; Si(s) 1.85 0.34 -0.05; Si(s) -1.40 3.70 0.13; Si(s) -0.99 -3.07 -0.12; Si(s) -4.05 0.03 -0.07; H(l) -3.62 1.86 0.34; H(l) -2.02 4.23 1.39; H(l) 3.14 1.80 0.48"}}, "notes": ["Where a top lies below the reactants or the products, the barrier is only the rise to the higher of those.", "In RPBE the reactant lies above the free molecule at this structure, so barriers and rates from that state mean little there."], "doubts": ["The barrier to getting through the layer from the gas has no estimate here, and may be what limits this step."], "run_times": ["a search for a fragment's layers with the learned potential PET-MAD (113 atoms): 2,451 s on 16 vCPUs (AMD EPYC).", "anneals by molecular dynamics, and relaxations with a learned potential, and not DFT (93 atoms): 118 s on one shared H100.", "relaxations with a learned potential, and not DFT (93 atoms): 2 s on one shared H100.", "rev-vdW-DF2 relaxation of a slab in our DFT code, 5 runs (93 atoms): 58 to 275 s each on 16 vCPUs (AMD EPYC, Intel Xeon).", "rev-vdW-DF2 single point on a slab in our DFT code, with a search for lower electronic states, 4 runs (93 to 99 atoms): 22 to 536 s each on 16 vCPUs (AMD EPYC, Intel Xeon).", "a search for a fragment's poses with the learned potential PET-MAD (90 atoms): 1,563 s on 16 vCPUs (Intel Xeon).", "a search for a step's saddles with the learned potential PET-MAD, 2 runs (90 to 99 atoms): 1,032 to 1,406 s each on 16 vCPUs (AMD EPYC, Intel Xeon).", "a search for a fragment's poses among spectators with the learned potential PET-MAD (99 atoms): 796 s on 16 vCPUs (Intel Xeon).", "rev-vdW-DF2 search for a saddle and its ends in our DFT code, with the learned potential PET-MAD choosing the steps (99 atoms): 1,071 s on 16 vCPUs (AMD EPYC).", "r²SCAN+rVV10 single point on a slab in our DFT code, with a search for lower electronic states, 2 runs (93 to 99 atoms): 100 to 1,294 s each on 16 vCPUs (AMD EPYC, Intel Xeon).", "optB88-vdW single point on a slab in our DFT code, with a search for lower electronic states, 2 runs (93 to 99 atoms): 29 to 377 s each on 16 vCPUs (AMD EPYC, Intel Xeon).", "RPBE single point on a slab in our DFT code, with a search for lower electronic states, 2 runs (93 to 99 atoms): 25 to 127 s each on 16 vCPUs (AMD EPYC).", "rev-vdW-DF2 force constants of an adsorbate by finite differences in our DFT code (99 atoms): 1,868 s on 16 vCPUs (Intel Xeon)."]}